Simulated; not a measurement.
{"formula": "RbKCO3", "space_group": "C2/c", "property": "Bader charges", "method": {"name": "r²SCAN, with Bader's analysis of the density", "program": "our DFT code", "known_error": "In our tests on over 100 crystals, our DFT code's and VASP's mean charges of an element differed by 0.01 e in the median, and by about 0.3 e at most, in perchlorates, where our DFT code's match a calculation with all the electrons."}, "notes": ["A Bader charge is not an oxidation state: in a salt it's usually smaller, and in an alloy it also counts how the atoms share the space.", "Our own script averages the atoms' charges, and gives any maximum of the density on a bond between two like atoms of a non-metal or metalloid to those atoms.", "The remaining notes are on the crystal's structure and ground state.", "The gap in r²SCAN is typically 20 to 30% too narrow, by our tests."], "structure": {"cell": {"a": 5.828, "b": 10.193, "c": 6.679, "beta": 97.56}, "sites": [["Rb", "4e", 0, 0.332, 0.25], ["K", "4a", 0, 0, 0], ["C", "4e", 0, 0.6654, 0.25], ["O", "4e", 0, 0.7922, 0.25], ["O", "8f", 0.1787, 0.3978, 0.705]], "relaxed_in": "r²SCAN", "starting_structure": "a calculated one, made by putting other elements into a structure from the Materials Project or the Crystallography Open Database and relaxing it with the learned potential PET-OMat"}, "values": {"mean_charges_e": {"Rb": 0.87, "K": 0.87, "C": 2.31, "O": -1.35}, "mean_basin_volumes_Å3": {"Rb": 25.3, "K": 18.5, "C": 3.5, "O": 17.0}}, "ground_state": {"method": "r²SCAN", "program": "our DFT code", "energy_above_hull_meV_per_atom": 0, "magnetic_order": "none"}, "run_times": {"this_property": ["Our DFT code, r²SCAN single point with Bader charges (12 atoms, 245 k-points): 51 s on 4 vCPUs (Intel Xeon)."]}}